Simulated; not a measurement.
{"formula": "Sr2InTaO6", "space_group": "C2/m", "property": "point defect", "of": {"defect": "Ta vacancy"}, "method": {"name": "HSE06 supercell at one k-point, with the atoms held where r²SCAN left them after a search in PBEsol, and corrected for its size", "program": "VASP 6.6.1, with our DFT code for the band gap and the permittivities, and pydefect 0.10.1 for the correction", "known_error": "This sort of defect wasn't checked systematically, but donors' levels deeper than 0.1 eV were 0.3 eV from measured ones on average, and anion vacancies' 0.5 eV; it binds localised holes less deeply than our study in r²SCAN, by up to 2 eV in the widest gaps."}, "notes": ["Charges from +3 to −5 were calculated, in a supercell of 60 atoms whose images lie 9.9 Å apart. There, at one mean-value k-point, away from Γ, VASP relaxed 78 defect structures with PBEsol, and then, with r²SCAN, the best at each charge that the defect held. A relaxation stops, often at its first step in the second functional, once it is predicted to gain under 4 meV more in the first or 8 meV in the second, and that gain is counted. One that runs out of steps may have up to 50 meV left. The size correction (after Kumagai and Oba) uses a static permittivity of 18 to 32 by axis.", "The remaining notes are on the crystal's structure and ground state.", "In a wide-gap oxide of Ti, V, Nb, Ta, Mo or W, the gap in r²SCAN is typically 0 to 15% below the measured edge of absorption, by our tests."], "caution": "Some of these results are doubtful; see the notes after them.", "values": {"host_band_gap_eV": 5.72, "stable_charges": null, "transition_levels": [{"charges": "+3/+2", "above_valence_band_eV": 1.29, "below_conduction_band_eV": 4.43}, {"charges": "+2/+1", "above_valence_band_eV": 1.45, "below_conduction_band_eV": 4.28}, {"charges": "+1/-1", "above_valence_band_eV": 1.63, "below_conduction_band_eV": 4.09}, {"charges": "-1/-3", "above_valence_band_eV": 2.26, "below_conduction_band_eV": 3.46}, {"charges": "-3/-5", "above_valence_band_eV": null, "below_conduction_band_eV": null}]}, "structure": {"cell": {"a": 9.923, "b": 5.746, "c": 5.785, "beta": 125.39}, "sites": [["Sr", "4i", 0.2495, 0, 0.7412], ["In", "2a", 0, 0, 0], ["Ta", "2d", 0, 0.5, 0.5], ["O", "4i", 0.261, 0, 0.1848], ["O", "8j", 0.0415, 0.2585, 0.3029]], "relaxed_in": "r²SCAN", "starting_structure": "a calculated one from the Materials Project"}, "ground_state": {"method": "r²SCAN", "program": "our DFT code", "energy_above_hull_meV_per_atom": 0, "magnetic_order": "none"}, "notes_on_the_results": {"notes": ["VASP then ran HSE06 on ten of the defect's structures and on the perfect cell, with the atoms held. Those are the states that were stable in r²SCAN or might become so, and the hybrid hasn't tested any other charge. The valence-band top is the perfect cell's highest level, moved by r²SCAN's step from its k-point to the true top, and the gap of 5.7 eV is HSE06's by our DFT code. These values leave out spin–orbit coupling, which narrows the ground state's gap by 0.02 eV.", "A hybrid can put a charge's structures and spins in another order than r²SCAN does, and tends to favour bonds between anions. So any other one that r²SCAN had relaxed was to be repeated too, if by r²SCAN's differences of energy it would come within 0.2 eV of being stable in HSE06, or within 0.8 eV where it has more such bonds than r²SCAN's choice. That added three runs, at a charge of +2, +1 and −1. For the charge of +2, a state with one more such bond and one unpaired electron lies 0.37 eV below the first one that HSE06 ran, and takes its place. r²SCAN had put it about as low as its own choice.", "The level (+3/+2) lies 1.29 eV above the valence-band top and 4.43 eV below the conduction-band bottom. (+2/+1) lies 1.45 eV above the valence-band top and 4.28 eV below the conduction-band bottom. (+1/−1) lies 1.63 eV above the valence-band top and 4.09 eV below the conduction-band bottom. It takes more than one electron at once (negative U), and there the charge 0 lies 0.53 eV higher. (−1/−3) lies 2.26 eV above the valence-band top and 3.46 eV below the conduction-band bottom. It takes more than one electron at once, but a charge between may be stable, so a negative U isn't shown.", "At a charge of −5, its 6 nearest O (at first 1.99 Å away) move about 0.2 Å outwards. At a charge of −3, its 6 nearest O (at first 1.99 Å away) move by up to 0.3 Å outwards and 0.1 Å inwards, and two O have formed a bond of 1.54 Å. At a charge of −1, one O atom nearby moves 1.5 Å, and then has 2 O at 1.48 Å. At a charge of +1, one O atom nearby moves 1.9 Å, and then has 1 O at 1.50 Å, while one other O atom moves 1.5 Å, and 5 atoms have between them formed 3 O–O bonds of 1.45 to 1.50 Å. At a charge of +2, with one unpaired electron and 79% of the atoms' spin on two O, one O atom nearby moves 2.7 Å, into the empty site, and then has 2 O at 1.43 to 1.47 Å, and 5 atoms have between them formed 3 O–O bonds of 1.38 to 1.47 Å. At a charge of +3, one O atom nearby moves 2.3 Å, into the empty site, and then has 3 O at 1.43 to 1.51 Å, while one other O atom moves 1.2 Å, and 6 atoms have between them formed 4 O–O bonds of 1.43 to 1.51 Å.", "At a charge of −2, HSE06 leaves a force of 2.2 eV/Å, net of any in the perfect cell, on an atom of a localised state that misses being stable by 0.19 eV, so that state might gain up to some tenths of an eV by relaxing.", "At a charge of +3 at least one starting structure didn't settle, or rearranged the whole cell, and is left out. At a charge of −3 or above, the vacancy's holes can bond the anions around it in many ways. So further starting structures brought those anions together, or moved one towards the empty site. The most promising new structures, if any, were also relaxed in r²SCAN, and count where it finds them clearly lower. A still lower one isn't ruled out. At a charge of −5 the correction for the cell's size is 3.6 eV. It takes the charge as a point, and hasn't been tested here at so high a charge, so what rests on that state is less sure than usual.", "At a charge of +3 it has in effect become O on Ta's site beside a vacancy of O. No barrier to that change was calculated, so a plain vacancy may persist, with other levels. Only the nearest neighbours are listed, so longer bonds may be left out.", "The charge +2 is stable by only 0.08 eV, which is within this method's error, so it may not be stable at all. In such a compound of Ta, HSE06's gap may be too wide as well as too narrow, and the levels' depths err with it.", "Another form of this crystal is 4 meV per atom lower, so this one may be unstable to a distortion that this supercell can't hold.", "Separate calculations, on this crystal or similar ones, suggest that, at a charge of −2, −4 or −5, the vacancy may have a lower structure than this search found, in which an atom of another element has left its own site for the empty one. So the values that this is estimated to change most aren't given, and others may be off by some tenths of an eV. The other values and notes are for the structures that were found, which may persist behind a barrier that wasn't calculated."]}, "run_times": {"this_property": ["Our DFT code, r²SCAN single point (10 atoms, 4×4×4 k-mesh): 10 s on 4 vCPUs (AMD EPYC).", "Our DFT code, HSE06 single point with band energies (10 atoms, 48 k-points, bands at 4 k-points): 37 s on 16 vCPUs (AMD EPYC).", "Our DFT code, r²SCAN single point with band energies (10 atoms, 5×5×5 k-mesh, bands at 4 k-points): 11 s on 4 vCPUs (AMD EPYC).", "Our DFT code, r²SCAN DFPT Γ-point phonons, permittivity and Born charges with their ground state (10 atoms, 4×4×4 k-mesh, further k-points of its own for the field's response): 16 s on 16 vCPUs (AMD EPYC).", "pydefect, finite-size charge corrections, 109 runs: 1 to 5 s each on 4 vCPUs, summing to 5.0 min.", "Its runs, timed or not, include those on the perfect crystal, and the semilocal search for the defect's structures."]}}